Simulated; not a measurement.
{"formula": "La10US16", "space_group": "P-4", "property": "electric field gradients and quadrupole couplings", "method": {"name": "r²SCAN", "program": "dft", "known_error": "In our tests on 74 crystals, none a known magnet or with a U, 83 quadrupole couplings lay typically 10% from the measured ones, but small ones can be far off, and in four salts with nearly degenerate d orbitals Fe's Mössbauer splittings were mostly 1.6 to 3 times too large."}, "notes": ["The gradients are for atoms at rest. Vzz is the tensor's principal value of largest size. A coupling is the size of eQVzz/h, for the isotope's tabulated quadrupole moment Q (Stone, IAEA, INDC(NDS)-0833, 2021). A site's number counts its element's sites in the structure's order.", "Spin–orbit coupling is left out, which can move the gradients at and beside U. In our tests it moved some heavy elements' by next to nothing, and Bi's in Bi₂Se₃ by over half.", "The remaining notes are on the crystal's structure and ground state.", "A partly filled 5f shell has several states in r²SCAN, and a calculation can end in one that is up to 0.1 eV per atom above the lowest, with another gap and another ranking of the magnetic orders. In our tests, r²SCAN's volumes for metals with moments on uranium ran from 4% too small to 7% too large.", "r²SCAN can give a metal moments that are too large, or that the real one lacks, and can choose the wrong order."], "caution": "Some of these results are doubtful; see the notes after them.", "values": {"sites": {"La1": {"Vzz_1e21_V_per_m2": -5.11, "asymmetry": 0.49, "Vzz_axis": "at right angles to c", "isotope": "139La", "quadrupole_coupling_size_MHz": 25.5, "highest_NQR_line_MHz": 5.32}, "La2": {"Vzz_1e21_V_per_m2": 4.98, "asymmetry": 0.17, "isotope": "139La", "quadrupole_coupling_size_MHz": 24.8, "highest_NQR_line_MHz": 5.3}, "La3": {"Vzz_1e21_V_per_m2": 9.89, "asymmetry": 0.44, "isotope": "139La", "quadrupole_coupling_size_MHz": 49.2, "highest_NQR_line_MHz": 10.3}, "U": {"Vzz_1e21_V_per_m2": null}, "S1": {"Vzz_1e21_V_per_m2": 1.03, "asymmetry": 0.71, "isotope": "33S", "quadrupole_coupling_size_MHz": 1.72, "highest_NQR_line_MHz": 0.93}, "S2": {"Vzz_1e21_V_per_m2": 0.67, "asymmetry": 0.3, "isotope": "33S", "quadrupole_coupling_size_MHz": 1.13, "highest_NQR_line_MHz": 0.573}, "S3": {"Vzz_1e21_V_per_m2": -1.84, "asymmetry": 0.99, "isotope": "33S", "quadrupole_coupling_size_MHz": 3.08, "highest_NQR_line_MHz": 1.78}, "S4": {"Vzz_1e21_V_per_m2": -2.55, "asymmetry": 0.47, "isotope": "33S", "quadrupole_coupling_size_MHz": 4.27, "highest_NQR_line_MHz": 2.21}}}, "structure": {"cell": {"a": 8.758, "c": 8.722}, "sites": [["La", "2g", 0, 0.5, 0.2415], ["La", "4h", 0.1362, 0.2562, 0.6183], ["La", "4h", 0.2577, 0.6223, 0.8547], ["U", "1a", 0, 0, 0], ["S", "4h", 0.0628, 0.3179, 0.9422], ["S", "4h", 0.0728, 0.1745, 0.2975], ["S", "4h", 0.1679, 0.5777, 0.54], ["S", "4h", 0.3156, 0.5793, 0.1794]], "relaxed_in": "r²SCAN", "starting_structure": "a calculated one from the Materials Project"}, "ground_state": {"method": "r²SCAN", "program": "dft", "energy_above_hull_meV_per_atom": 24, "magnetic_order": "ferromagnetic", "kind_of_order_is_decided_in_this_method": false}, "notes_on_the_results": {"notes": ["In 10²¹ V/m², Vzz comes out as +16.4 (asymmetry 0.38) at U. That isn't given as a value, since the f shell may be partly filled, and this calculation can't be relied on for which of its orbitals are filled.", "At S1, S2, S3 and S4, a coarser mesh of k-points may change the gradient by up to a quarter, or by 0.04 × 10²¹ V/m² where it is small.", "The gradients are those of the magnetic state, whose order, uneven filling of the orbitals or slight distortion can give a site a gradient or an asymmetry that the structure's symmetry forbids. Where it makes a site's atoms differ, the largest is given. Vzz runs from +4.74 to +4.98 at La2, from +0.95 to +1.03 at S1, from +0.63 to +0.67 at S2 and from −1.84 to +1.83 at S3. An NQR line leaves out the hyperfine field of that order, which would split it.", "Where the asymmetry is near 1, Vzz's sign and axis say little.", "The remaining notes are on the crystal's structure and ground state.", "The ground state's moments on uranium are the spins alone, without the orbital moments that spin–orbit coupling brings. The real moments on uranium, and their order, may be quite different, and in many such metals they vanish.", "The magnetic order is undecided, since the lowest states are too close to rank with confidence.", "A distortion to a lower symmetry shifts atoms by up to 0.03 Å, which is averaged out in the structure that is given.", "The ground state's Fermi level lies about 0.3 eV above a gap of about 0.4 eV, with 1 electron between them for every 27 atoms. DFT can miss strong correlation in the 5f bands of uranium, so the real states at the Fermi level may be quite different."]}, "run_times": {"this_property": ["r²SCAN single point with electric field gradients, 2 runs (27 atoms, spin-polarised): 4.7 min (150 k-points) and 6.0 min (90 k-points) on 16 vCPUs."]}}